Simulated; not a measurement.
{"formula": "La2SnP", "space_group": "Cmcm", "property": "orbital make-up of the electronic states", "method": {"name": "r²SCAN+rVV10, with Löwdin's projections of the states", "program": "our DFT code", "known_error": "In our tests on 61 crystals, our DFT code and VASP agreed within 0.05 eV on a centre and 1 point on a share nine times in ten, but another choice of orbitals often changes a share by 10 to 60% of itself, and typically moves a centre by 0.1 eV, or by 0.3 for an early metal's d and 0.7 for a metal's p."}, "notes": ["Our DFT code projects the states on free atoms' orbitals, made orthogonal by Löwdin's method, and our own script averages over energy, so counts and shares are approximate.", "A shell's centre is the mean energy of the middle 80% of its filled states, over all its element's atoms, and its marks are the means around their 10% and 90% points. Its count includes its share of the bonds, so a formally empty shell has one too.", "Energies are from the Fermi level, and states are counted down to −12 eV, or −17 for La 5d, Sn 5s, Sn 5p and P 3p. A shell may have gaps between its marks, so its centre is a mean and needn't be a level. Weight in a distant band can pull a mark far out, and the centre too.", "Densities of states are of both spins, and are converged to about 5%, except beside narrow peaks and in dips. Those at the Fermi level are averaged over about 0.1 eV, so beside a steep edge they take in its tail.", "The rest of the states lies in shells that aren't named, such as most elements' outer s, or in no orbital, as between the atoms. Most metals' empty p shells aren't projected on, so their neighbours' counts and shares take in part of that weight.", "The d shell of La is wide enough to take in part of the neighbours' states, so its weight in the filled states and at the Fermi level can be too high.", "The f shell of La is empty in the free atom, so its count is mixed in from other states, and its weight in the filled states and at the Fermi level depends much on the projection.", "These states are calculated without spin–orbit coupling, which would split Sn 5p."], "values": {"filled_shells": {"La 5d": {"electrons_per_atom": 2.1, "centre_eV": null, "lower_mark_eV": null, "upper_mark_eV": -0.3}, "La 4f": {"electrons_per_atom": 0.1, "centre_eV": -1.84, "lower_mark_eV": -4.9, "upper_mark_eV": -0.5}, "Sn 5s": {"electrons_per_atom": 1.3, "centre_eV": -7.32, "lower_mark_eV": -8.9, "upper_mark_eV": -4.8}, "Sn 5p": {"electrons_per_atom": 2.7, "centre_eV": -2.11, "lower_mark_eV": null, "upper_mark_eV": -0.9}, "P 3p": {"electrons_per_atom": 3.8, "centre_eV": -2.23, "lower_mark_eV": -3.1, "upper_mark_eV": -1.6}}, "states_at_the_fermi_level_per_eV_per_atom": 0.48, "mean_states_per_eV_per_atom_in_ranges_from_the_fermi_level": {"−1.5 to 0 eV": 0.43, "−0.3 to 0 eV": 0.5, "0 to 0.3 eV": 0.43, "0 to 1.5 eV": 0.6}, "shares_at_the_fermi_level_percent": {"La 5d": 73, "Sn 5p": 16, "La 4f": 4, "P 3p": 2, "the rest": 4}, "states_at_the_fermi_level_per_eV_per_atom_of_its_element": {"La 5d": 0.7, "La 4f": 0.042, "Sn 5s": 0.004, "Sn 5p": 0.31, "P 3p": 0.038}}, "structure": {"cell": {"a": 4.523, "b": 24.31, "c": 4.348}, "sites": [["La", "4c", 0, 0.0716, 0.25], ["La", "4c", 0, 0.3095, 0.25], ["Sn", "4c", 0, 0.4584, 0.25], ["P", "4c", 0, 0.1898, 0.25]], "relaxed_in": "r²SCAN+rVV10", "starting_structure": "a calculated one from the Alexandria database"}, "ground_state": {"method": "r²SCAN+rVV10", "program": "our DFT code", "energy_above_hull_meV_per_atom": 27, "magnetic_order": "none"}, "notes_on_the_results": {"notes": ["Part of La 5d lies far down, among the s bands, which pull its lower mark down to −7.0 eV, and can pull its centre too, which comes out at −2.15 eV, so neither is given as a value.", "Part of Sn 5p lies far down, among the s bands, which pull its lower mark down to −4.8 eV, so that isn't given as a value.", "Within 1.5 eV of the Fermi level the density of states, per eV and atom and averaged over about 0.1 eV, is highest (1.03) at the upper end of that range. Within 1.5 eV of the Fermi level it is lowest (0.12) at −0.90 eV."]}, "run_times": {"this_property": ["Our DFT code, r²SCAN+rVV10 single point with density of states (8 atoms, 8×8×8 k-mesh, 15×15×15 k-mesh for the density of states): 55 s on 16 vCPUs (AMD EPYC)."]}}